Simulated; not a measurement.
{"series": "Capture at the levels of Ni_B in zinc-blende BAs", "what_changes": "the charge", "about": "These values are gathered from the members' own records, and the series may have further members that aren't given here. A pair of members is compared in the methods that have both. The methods disagree on it if two put it in opposite orders, each by more than any stated margin, and it's otherwise too close to tell if one is within that margin. Signs are counted likewise. A percentage is null where the mean size is within the margin. Agreement between methods doesn't show that they're right.", "quantities": [{"quantity": "the level above the valence band, in eV", "methods_and_checks": ["DFT, in supercells of 120 to 224 sites, with the screened hybrid HSE06, r²SCAN with 1/ε∞ of exact exchange (DD-r²SCAN), the middle-range hybrid HISS and plain r²SCAN. Each has its own band edges and its own curves, along the line between the two charges' minima. A small v is a vacancy. HSE06's levels passed their lab check, missing 55 measured ones, mostly in Si, Ge and GaN, by 0.13 eV on average (10% of the gap), while HISS's and r²SCAN's failed it. HSE06's differences within a host missed by 0.14 eV, nearly their own mean size, its only three in oxides were about 0.4 eV too shallow, and no gate oxide or silicon nitride was checked."], "members": [{"member": "(0/-1)", "note": "Its own record has further notes.", "HSE06": 0.58, "DD-r²SCAN": 0.66, "HISS": 0.58, "r²SCAN": 0.55}, {"member": "(-1/-2)", "note": "Its own record has further notes.", "HSE06": 1.63, "DD-r²SCAN": 1.67, "HISS": 1.78, "r²SCAN": 1.37}], "agreement": {"margin": 0.03, "all methods": {"on_each_member's_sign": {"disagree": 0}, "on_each_pair's_order": {"disagree": 0}}, "DD-r²SCAN against HSE06": {"on_each_member's_sign": {"disagree": 0}, "on_each_pair's_order": {"disagree": 0}, "mean_difference": 0.06, "mean_absolute_difference_as_percent_of_the_mean_size": 5.4, "mean_absolute_difference_in_changes_between_members_as_percent_of_their_mean_size": 3.8}, "HISS against HSE06": {"on_each_member's_sign": {"disagree": 0}, "on_each_pair's_order": {"disagree": 0}, "mean_difference": 0.075, "mean_absolute_difference_as_percent_of_the_mean_size": 6.8, "mean_absolute_difference_in_changes_between_members_as_percent_of_their_mean_size": 14.3}, "r²SCAN against HSE06": {"on_each_member's_sign": {"disagree": 0}, "on_each_pair's_order": {"disagree": 0}, "mean_difference": -0.145, "mean_absolute_difference_as_percent_of_the_mean_size": 13.1, "mean_absolute_difference_in_changes_between_members_as_percent_of_their_mean_size": 21.9}}}, {"quantity": "the mean of the two charges' relaxation energies, in eV", "methods_and_checks": ["DFT, in supercells of 120 to 224 sites, with the screened hybrid HSE06, r²SCAN with 1/ε∞ of exact exchange (DD-r²SCAN), the middle-range hybrid HISS and plain r²SCAN. Each has its own band edges and its own curves, along the line between the two charges' minima. A small v is a vacancy. These missed their lab check: 20 in HSE06, mostly in GaN, were too large by 0.17 eV on average (53% of their mean), as an offset and not a factor, though changes within a host were good to 28%."], "members": [{"member": "(0/-1)", "note": "Its own record has further notes.", "r²SCAN": 0.15}, {"member": "(-1/-2)", "note": "Its own record has further notes.", "HSE06": 0.14, "DD-r²SCAN": 0.15, "HISS": 0.14, "r²SCAN": 0.14}]}, {"quantity": "the classical barrier to capturing an electron, in eV, where the level is in the gap and the curves give one under 2.5", "methods_and_checks": ["DFT, in supercells of 120 to 224 sites, with the screened hybrid HSE06, r²SCAN with 1/ε∞ of exact exchange (DD-r²SCAN), the middle-range hybrid HISS and plain r²SCAN. Each has its own band edges and its own curves, along the line between the two charges' minima. A small v is a vacancy. These missed their lab check: half of 16 in HSE06 were 0.12 to 2.3 eV where the measured activation energy is under 0.09, so a high one doesn't show that the real capture is slow."], "members": [{"member": "(0/-1)", "note": "Its own record has further notes. HSE06's, DD-r²SCAN's and r²SCAN's rest on an extended curve."}, {"member": "(-1/-2)", "note": "Its own record has further notes. HSE06's, DD-r²SCAN's and HISS's rest on an extended curve.", "HSE06": 0.01, "DD-r²SCAN": 0.01, "r²SCAN": 0.03}]}]}